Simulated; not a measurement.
{"formula": "NiAuZn6", "space_group": "P4/mmm", "property": "plasma frequency and Fermi velocity", "method": {"name": "r²SCAN", "program": "The DFT code and BoltzTraP2 26.3.1", "known_error": "In our tests on 28 metals, its plasma frequencies missed the measured ones by 13% in the median and were mostly too high, most of all in the magnets Fe and FeSn, at 1.7 and 2.6 times the measured."}, "notes": ["BoltzTraP2 interpolated the bands from 2907 irreducible k-points. The sums over the Fermi surface are at 300 K, without spin–orbit coupling. The plasma frequency is Drude's, unscreened. All electrons are taken to have one mean free path λ, which isn't calculated. Correlations that make electrons heavier are left out."], "structure": {"cell": {"a": 3.791, "c": 7.625}, "sites": [["Ni", "1a", 0, 0, 0], ["Au", "1b", 0, 0, 0.5], ["Zn", "1c", 0.5, 0.5, 0], ["Zn", "1d", 0.5, 0.5, 0.5], ["Zn", "4i", 0, 0.5, 0.2325]], "relaxed_in": "r²SCAN", "starting_structure": "a calculated one from the Alexandria database"}, "values": {"plasma_frequency_eV": 7.53, "rms_fermi_velocity_1e5_m_per_s": 11.1, "resistivity_times_mean_free_path_1e-16_ohm_m2": 9.97, "lowest_plasma_frequency_eV": 6.71, "highest_plasma_frequency_eV": 7.91, "resistivity_times_mean_free_path_along_best_axis_1e-16_ohm_m2": 9.17, "resistivity_times_mean_free_path_along_worst_axis_1e-16_ohm_m2": 12.1}, "ground_state": {"method": "r²SCAN", "program": "dft", "energy_above_hull_meV_per_atom": 49, "magnetic_order": "none"}, "notes_on_the_results": {"notes": ["The plasma frequency is 7.91 eV in the ab plane and 6.71 along c, with a root mean square of 7.53. On their own k-mesh, these sums have 0.24 states per eV and atom at the Fermi level.", "The resistivity times λ is 9.17 × 10⁻¹⁶ Ω m² in the ab plane and 12.1 along c, with a harmonic mean of 9.97."]}, "run_times": {"this_property": ["r²SCAN single point with band energies, 2 runs (8 atoms, 432 k-points): 17 s (bands at 75 k-points) and 24 s (bands at 175 k-points) on 4 vCPUs (AMD EPYC).", "r²SCAN single point with band energies, 8 runs (8 atoms, 432 k-points): from 10 s (bands at 320 k-points) to 25 s (bands at 1,454 k-points) on 16 vCPUs (AMD EPYC), summing to 2.1 min.", "BoltzTraP2, band interpolation and Boltzmann transport, 5 runs (8 atoms): from 10 s (5 bands, 450 irreducible k-points) to 66 s (5 bands, 2,907 irreducible k-points) on 4 vCPUs (AMD EPYC), summing to 1.9 min.", "Together these used 43 vCPU-minutes."]}}